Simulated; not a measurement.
{"formula": "Y3Au2Zn2Si4", "space_group": "Immm", "property": "orbital make-up of the electronic states", "method": {"name": "r²SCAN, with Löwdin's projections of the states", "program": "our DFT code", "known_error": "In our tests on 61 crystals, our DFT code and VASP agreed within 0.05 eV on a centre and 1 point on a share nine times in ten, but another choice of orbitals often changes a share by 10 to 60% of itself, and typically moves a centre by 0.1 eV, or by 0.3 for an early metal's d and 0.7 for a metal's p."}, "notes": ["Our DFT code projects the states on free atoms' orbitals, made orthogonal by Löwdin's method, and our own script averages over energy, so counts and shares are approximate.", "A shell's centre is the mean energy of the middle 80% of its filled states, over all its element's atoms, and its marks are the means around their 10% and 90% points. Its count includes its share of the bonds, so a formally empty shell has one too.", "In our tests against measurement (in arXiv:1505.05245 and arXiv:2007.11150), r²SCAN put the d states of Zn and Cd 1.6 to 3.2 eV too high.", "Energies are from the Fermi level, and states are counted down to −12 eV, or −17 for Y 4d, Zn 3d and Si 3p. A shell may have gaps between its marks, so its centre is a mean and needn't be a level. Weight in a distant band can pull a mark far out, and the centre too.", "Densities of states are of both spins, and are converged to about 5%, except beside narrow peaks and in dips. Those at the Fermi level are averaged over about 0.1 eV, so beside a steep edge they take in its tail.", "The rest of the states lies in shells that aren't named, such as most elements' outer s, or in no orbital, as between the atoms. Most metals' empty p shells aren't projected on, so their neighbours' counts and shares take in part of that weight.", "The d shell of Y is wide enough to take in part of the neighbours' states, so its weight in the filled states and at the Fermi level can be too high.", "These states are calculated without spin–orbit coupling, which would split Au 5d."], "structure": {"cell": {"a": 4.136, "b": 4.142, "c": 24.41}, "sites": [["Y", "2a", 0, 0, 0], ["Y", "4j", 0.5, 0, 0.3557], ["Au", "4i", 0, 0, 0.2516], ["Zn", "4j", 0.5, 0, 0.0939], ["Si", "4i", 0, 0, 0.4523], ["Si", "4j", 0.5, 0, 0.1889]], "relaxed_in": "r²SCAN", "starting_structure": "a calculated one from the Open Quantum Materials Database"}, "values": {"filled_shells": {"Y 4d": {"electrons_per_atom": 2.3, "centre_eV": -2.48, "lower_mark_eV": -7.7, "upper_mark_eV": -0.4}, "Au 5d": {"electrons_per_atom": 9.6, "centre_eV": -5.73, "lower_mark_eV": -7.5, "upper_mark_eV": -3.4}, "Zn 3d": {"electrons_per_atom": 9.9, "centre_eV": -7.97, "lower_mark_eV": -8.3, "upper_mark_eV": -7.6}, "Si 3p": {"electrons_per_atom": 3.4, "centre_eV": -3.57, "lower_mark_eV": -7.3, "upper_mark_eV": -1.1}}, "states_at_the_fermi_level_per_eV_per_atom": 0.32, "mean_states_per_eV_per_atom_in_ranges_from_the_fermi_level": {"−1.5 to 0 eV": 0.41, "−0.3 to 0 eV": 0.3, "0 to 0.3 eV": 0.28, "0 to 1.5 eV": 0.24}, "shares_at_the_fermi_level_percent": {"Y 4d": 56, "Si 3p": 22, "Au 5d": 6, "Zn 3d": 1, "the rest": 15}, "states_at_the_fermi_level_per_eV_per_atom_of_its_element": {"Y 4d": 0.65, "Au 5d": 0.1, "Zn 3d": 0.016, "Si 3p": 0.19}}, "ground_state": {"method": "r²SCAN", "program": "our DFT code", "energy_above_hull_meV_per_atom": 70, "magnetic_order": "none"}, "notes_on_the_results": {"notes": ["Within 1.5 eV of the Fermi level the density of states, per eV and atom and averaged over about 0.1 eV, is highest (0.55) at −1.15 eV. Within 1.5 eV of the Fermi level it is lowest (0.14) at +1.10 eV."]}, "run_times": {"this_property": ["Our DFT code, r²SCAN single point with density of states (11 atoms, 9×9×9 k-mesh, 16×16×16 k-mesh for the density of states): 53 s on 16 vCPUs (Intel Xeon)."]}}